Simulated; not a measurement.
{"material": "P4₁2₁2 Ti₅Si₄(100) on P6₃/mmc La(0001)", "family": "joints between two conductors", "design": {"substrate": "La", "film": "Ti5Si4", "fit": 1}, "method": "One abrupt interface between two stoichiometric slabs in vacuum, at 0 K, with the film strained to the substrate. Indices are on the axes of each space group's standard setting. Each crystal was relaxed beforehand in r²SCAN+rVV10 in VASP. The learned potential PET-MAD ranked its faces and endings, and with D3 chose the arrangement, and but for magnetic metals and some other magnets set the film's thinning and inner displacements and each slab's far face, which DFT holds as they are. r²SCAN+rVV10 in our DFT code (PAW, 480 eV, dipole correction) relaxed up to 6 Å on each side of the interface, and the same atoms of each slab alone, for up to three pairs of endings. The values are those of the pair with the highest work of separation less the cost of its two cuts, which is the potential's less what the bare slabs gain in DFT.", "check_against_measurements": {"summary": "The works were compared with published values for 30 pairs. The 6 pairs of solid elements, whose values rest on estimated surface energies, were 0.27 J/m² off (root mean square), but the 24 of a metal on a carbide, nitride or boride, mostly measured as liquid drops and then raised by 28% (the median by which the solid metals' calculated surface energies exceed their liquids' measured surface tensions), were 1.3 J/m² too high on average, and their differences hardly beat predicting none (1.15 against 1.26 J/m²). The work functions of 41 faces, nearly all of elements, were 0.31 eV off, and 0.11 eV too low on average. Works between other compounds, and the distance, are unchecked. About a fifth of the library was added after this comparison: most of its magnets, ordered alloys and semimetals, every crystal of over 24 atoms, and those with Pr, Nd or a noble gas.", "properties": {"work of separation": {"bar": "missed, with an error in a change of 1.18 J/m², against a bar of 0.45 and 1.44 for predicting no change", "least_change_taken_as_resolved": "1.45 J/m²"}, "contact potential": {"bar": "missed, with an error in a change of 0.41 eV, against a bar of 0.30 and 0.82 for predicting no change", "least_change_taken_as_resolved": "0.45 eV"}}}, "warnings": ["Only those faces of Ti₅Si₄ that have small cells were tried, so it may have one of lower energy.", "Nothing tests how far the two crystals would react in time, or whether this interface could be grown. Other faces, endings or oxygen contents can give very different values."], "substrate": {"formula": "La", "space_group": "P6_3/mmc", "lattice_lengths_A": [3.75, 3.75, 11.956], "face": "(0001)", "cells_in_the_ending": 1, "outer_planes_before_relaxing": "La, La at 3.0 Å", "bare_work_function_eV": 3.34}, "film": {"formula": "Ti5Si4", "space_group": "P4_12_12", "lattice_lengths_A": [6.679, 6.679, 12.144], "face": "(100)", "cells_in_the_ending": 1, "outer_planes_before_relaxing": "Ti₃Si, Si₂ at 0.4 Å, TiSi₂ at 1.1 Å, Ti₂Si at 1.4 Å", "on_the_relaxed_bare_face": "each element's outermost atom lies at a depth of 0.0 Å for Ti and 0.0 Å for Si", "note": "The lattice lengths are the unstrained crystal's, and the bare levels the strained film's.", "bare_work_function_eV": 3.88}, "fit": "2 cells of Ti₅Si₄(100) on 13 of La(0001), with [011] along [7-5-20], in 158.3 Å² and 196 atoms; the film is strained by +1.2% and −3.6% in the plane and +0.6% along its normal", "values": {"work_of_separation_J_per_m2": 2.83, "shortest_distance_across_A": 2.88, "contact_potential_eV": 0.54}, "standard_errors": {}, "definitions": {"work_of_separation_J_per_m2": "The energy to part the interface into two relaxed slabs, with the film still strained.", "shortest_distance_across_A": "The shortest distance between an atom of the substrate and one of the film.", "contact_potential_eV": "The film's work function less the substrate's, on the bare faces that join."}, "search": ["the learned potential PET-MAD, with D3's dispersion, relaxed 96 placings of 3 pairs of endings, and has a work of separation of 2.98 J/m² for this one", "La ends, before relaxing and in one cell of its face, in La, La at 3.0 Å", "Ti₅Si₄ ends, before relaxing and in one cell of its face, in Ti₃Si, Si₂ at 0.4 Å, TiSi₂ at 1.1 Å, Ti₂Si at 1.4 Å", "Ti₅Si₄ is chiral, and the search may have laid it in either hand"], "other_endings": ["in the same DFT with Ti₅Si₄ ending in Ti₂Si, Ti₂Si at 0.4 Å, Ti₃Si at 1.3 Å, Si₂ at 1.7 Å, which ranks 0.18 J/m² behind: contact potential +0.56 eV and work of separation 2.66 J/m², with a bare work function of 3.90 eV for Ti₅Si₄ and Ti–La nearest across (its joined cell's furthest atom, of La, moved 1.57 Å; less sure, for a rearranged joined cell)", "in the same DFT with Ti₅Si₄ ending in Si, Ti₂ at 0.3 Å, Ti₃Si at 1.3 Å, Si₂ at 1.7 Å (the cut goes through a plane of Ti₄Si, and leaves it partly filled, with Ti₂), which ranks 0.22 J/m² behind: contact potential +0.90 eV and work of separation 2.46 J/m², with a bare work function of 4.25 eV for Ti₅Si₄ and Ti–La nearest across (its joined cell's furthest atom, of La, moved 1.41 Å; less sure, for a rearranged joined cell and a slab that may have changed form)"], "bonding": "shortest distance across 2.88 Å (Ti–La, the film's atom first); contacts within 1.17 times their covalent radii and 0.7 Å of both atoms' shortest: Ti–La 17.7 per nm² at 2.88–3.65 Å, Si–La 18.9 per nm² at 2.92–3.51 Å", "structure": {"cell_A": [[-3.75, 12.991, 0.0], [-9.376, -9.743, 0.0], [0.0, 0.0, 38.4]], "symbols": "La La La La La La La La La La La La La La La La La La La La La La La La La La La La La La La La La La La La La La La La La La La La La La La La La La La La Si Ti Ti Ti Ti Si Si Ti Ti Ti Si Si Si Si Ti Ti Ti Si Si Ti Ti Ti Ti Si Si Ti Ti Ti Si Si Si Si Ti Ti Ti Si Si Ti Ti Ti Ti Si Si Ti Ti Ti Si Si Si Si Ti Ti Ti Si Si Ti Ti Ti Ti Si Si Ti Ti Ti Si Si Si Si Ti Ti Ti Si Si Ti Ti Ti Ti Si Si Ti Ti Ti Si Si Si Si Ti Ti Ti Si Si Ti Ti Ti Ti Si Si Ti Ti Ti Si Si Si Si Ti Ti Ti Si Si Ti Ti Ti Ti Si Si Ti Ti Ti Si Si Si Si Ti Ti Ti Si Si Ti Ti Ti Ti Si Si Ti Ti Ti Si Si Si Si Ti Ti Ti Si", "substrate_atoms": 52, "positions_from_the_learned_potential_A": [[-7.5, -4.34, 7.52], [-7.49, -6.51, 10.29], [-5.76, -5.32, 13.27], [-6.77, -6.95, 16.31], [-9.37, -1.09, 7.52], [-9.36, -3.26, 10.29], [-7.24, -2.3, 13.17], [-8.8, -3.55, 15.69], [-11.25, 2.16, 7.52], [-11.24, -0.01, 10.29], [-9.39, 0.56, 13.31], [-10.53, -0.81, 16.85], [-5.62, -1.09, 7.52], [-5.61, -3.26, 10.29], [-3.89, -2.05, 13.54], [-5.07, -3.69, 16.73], [-7.5, 2.16, 7.52], [-7.49, -0.01, 10.29], [-5.88, 1.32, 13.34], [-7.09, -0.31, 16.48], [-9.37, 5.41, 7.52], [-9.36, 3.24, 10.29], [-7.59, 4.21, 13.22], [-9.23, 2.49, 15.89], [-3.75, 2.16, 7.52], [-3.74, -0.01, 10.29], [-1.86, 0.88, 13.27], [-3.8, 0.85, 15.72], [-5.62, 5.41, 7.52], [-5.61, 3.24, 10.29], [-3.96, 4.32, 13.42], [-5.69, 3.56, 16.77], [-7.5, 8.65, 7.52], [-7.49, 6.48, 10.29], [-5.61, 7.85, 13.38], [-7.19, 6.23, 15.64], [-9.37, -7.58, 7.52], [-13.11, 3.24, 10.29], [-11.25, 4.07, 13.18], [-9.5, -8.72, 16.68], [-1.87, 5.41, 7.52], [-1.86, 3.24, 10.29], [-9.37, -5.89, 13.48], [-2.15, 4.17, 16.44], [-3.75, 8.65, 7.52], [-3.74, 6.48, 10.29], [-11.26, -2.51, 13.26], [-3.74, 6.87, 16.38], [-1.87, -1.09, 7.52], [-5.61, 9.73, 10.29], [-3.37, 10.65, 13.71], [-5.57, 10.6, 16.31], [-9.9, 1.05, 30.88], [-4.94, 10.63, 30.47], [-9.57, -9.0, 30.14], [-10.59, -1.34, 30.25], [-7.46, 0.48, 30.56], [-2.58, -0.28, 30.24], [-1.17, 3.36, 29.76], [-8.85, 3.03, 29.66], [-11.82, 1.58, 29.25], [-4.78, 0.85, 29.47], [-8.24, -1.66, 29.34], [-11.05, 4.23, 29.12], [-1.14, -0.92, 28.46], [-2.27, 6.65, 28.54], [-9.25, 0.49, 28.33], [-3.77, -1.69, 28.19], [-2.16, 1.41, 28.24], [-11.78, -0.71, 28.11], [-10.17, 2.66, 27.48], [-9.71, -2.03, 27.26], [-6.59, -0.45, 27.27], [-4.67, 10.01, 27.08], [-12.52, 3.49, 27.16], [-4.13, 0.53, 26.93], [-0.86, 2.13, 26.25], [-11.04, 0.67, 26.2], [-7.99, 2.32, 26.14], [-1.96, -0.36, 26.02], [-7.86, -7.56, 25.84], [-8.7, -0.31, 25.81], [-10.29, -3.46, 25.25], [-3.52, 11.74, 25.17], [-10.62, 3.3, 25.0], [-3.01, 2.22, 24.89], [-4.54, -0.88, 24.84], [-3.49, 9.37, 24.8], [-9.63, 1.16, 24.15], [-5.47, 10.7, 23.87], [-9.51, -8.77, 23.87], [-10.5, -1.35, 23.83], [-7.28, 0.34, 23.82], [-2.6, 0.03, 23.55], [-1.19, 3.28, 22.9], [-8.8, 3.15, 22.86], [-11.86, 1.48, 22.81], [-4.78, 0.92, 22.73], [-8.27, -1.63, 22.54], [-11.16, 4.1, 22.44], [-1.11, -0.83, 21.88], [-2.24, 6.69, 21.89], [-9.22, 0.52, 21.67], [-3.71, -1.69, 21.53], [-2.16, 1.46, 21.45], [-11.69, -0.68, 21.51], [-10.22, 2.65, 20.84], [-9.73, -1.98, 20.5], [-6.61, -0.44, 20.59], [-4.72, 10.0, 20.57], [-12.54, 3.44, 20.37], [-4.15, 0.49, 20.27], [-0.78, 2.21, 19.51], [-11.08, 0.67, 19.59], [-7.97, 2.46, 19.6], [-1.96, -0.34, 19.3], [-7.76, -7.56, 19.06], [-8.66, -0.09, 19.1], [-10.48, -3.46, 18.48], [-3.52, 11.62, 18.35], [-10.57, 3.15, 18.38], [-3.14, 2.14, 18.59], [-4.47, -0.84, 18.17], [-3.72, 9.27, 18.23], [-5.22, 5.92, 30.88], [-9.63, 5.76, 30.47], [-4.88, -4.13, 30.14], [-5.9, 3.53, 30.25], [-2.77, 5.35, 30.56], [-7.27, -5.15, 30.24], [-5.86, -1.52, 29.76], [-4.16, 7.91, 29.66], [-7.14, 6.45, 29.25], [-9.47, -4.02, 29.47], [-3.55, 3.21, 29.34], [-6.36, 9.11, 29.12], [-5.83, -5.79, 28.46], [-6.96, 1.77, 28.54], [-4.56, 5.36, 28.33], [-8.46, -6.56, 28.19], [-6.85, -3.46, 28.24], [-7.09, 4.16, 28.11], [-5.48, 7.53, 27.48], [-5.02, 2.84, 27.26], [-1.9, 4.43, 27.27], [-9.36, 5.14, 27.08], [-7.84, 8.36, 27.16], [-8.81, -4.34, 26.93], [-5.55, -2.74, 26.25], [-6.35, 5.54, 26.2], [-3.3, 7.2, 26.14], [-6.64, -5.23, 26.02], [-3.17, -2.69, 25.84], [-4.01, 4.56, 25.81], [-5.61, 1.41, 25.25], [-8.21, 6.87, 25.17], [-5.93, 8.17, 25.0], [-7.7, -2.65, 24.89], [-9.23, -5.76, 24.84], [-8.18, 4.5, 24.8], [-4.94, 6.03, 24.15], [-10.15, 5.83, 23.87], [-4.82, -3.9, 23.87], [-5.82, 3.53, 23.83], [-2.6, 5.21, 23.82], [-7.29, -4.84, 23.55], [-5.88, -1.59, 22.91], [-4.14, 8.0, 22.87], [-7.17, 6.33, 22.81], [-9.47, -3.96, 22.73], [-3.57, 3.24, 22.53], [-6.48, 8.96, 22.45], [-5.81, -5.71, 21.88], [-6.93, 1.84, 21.86], [-4.53, 5.39, 21.64], [-8.4, -6.54, 21.51], [-6.87, -3.42, 21.48], [-6.99, 4.21, 21.42], [-5.57, 7.49, 20.82], [-5.0, 2.88, 20.48], [-1.91, 4.45, 20.57], [-9.38, 5.14, 20.51], [-7.88, 8.33, 20.41], [-8.87, -4.34, 20.26], [-5.5, -2.66, 19.58], [-6.36, 5.53, 19.42], [-3.28, 7.32, 19.71], [-6.68, -5.17, 19.35], [-3.08, -2.71, 19.06], [-3.94, 4.75, 19.0], [-5.76, 1.3, 18.62], [-8.3, 6.82, 18.4], [-5.92, 8.01, 18.32], [-7.84, -2.65, 18.57], [-9.12, -5.63, 18.15], [-8.35, 4.45, 18.02]], "relaxed_positions_A": [[-7.5, -4.34, 7.52], [-7.49, -6.51, 10.29], [-5.73, -5.33, 13.2], [-6.81, -6.93, 16.46], [-9.37, -1.09, 7.52], [-9.36, -3.26, 10.29], [-7.35, -2.24, 13.14], [-8.81, -3.41, 15.86], [-11.25, 2.16, 7.52], [-11.24, -0.01, 10.29], [-9.35, 0.87, 13.15], [-10.64, -0.68, 16.97], [-5.62, -1.09, 7.52], [-5.61, -3.26, 10.29], [-3.94, -2.15, 13.42], [-5.17, -3.68, 16.82], [-7.5, 2.16, 7.52], [-7.49, -0.01, 10.29], [-5.75, 1.26, 13.32], [-7.03, -0.3, 16.5], [-9.37, 5.41, 7.52], [-9.36, 3.24, 10.29], [-7.52, 4.23, 13.19], [-9.12, 2.45, 16.16], [-3.75, 2.16, 7.52], [-3.74, -0.01, 10.29], [-1.83, 1.07, 13.24], [-3.78, 0.9, 15.86], [-5.62, 5.41, 7.52], [-5.61, 3.24, 10.29], [-3.81, 4.35, 13.36], [-5.68, 3.7, 16.82], [-7.5, 8.65, 7.52], [-7.49, 6.48, 10.29], [-5.57, 7.74, 13.32], [-7.36, 6.26, 15.7], [-9.37, -7.58, 7.52], [-13.11, 3.24, 10.29], [-11.15, 4.22, 13.22], [-9.63, -8.68, 16.78], [-1.87, 5.41, 7.52], [-1.86, 3.24, 10.29], [-9.29, -5.66, 13.38], [-2.2, 4.26, 16.59], [-3.75, 8.65, 7.52], [-3.74, 6.48, 10.29], [-11.24, -2.22, 13.29], [-3.82, 7.02, 16.43], [-1.87, -1.09, 7.52], [-5.61, 9.73, 10.29], [-3.54, 10.89, 13.4], [-5.57, 10.64, 16.4], [-9.95, 1.1, 31.02], [-4.98, 10.68, 30.61], [-9.62, -8.95, 30.29], [-10.64, -1.29, 30.39], [-7.51, 0.52, 30.71], [-2.63, -0.23, 30.39], [-1.21, 3.41, 29.91], [-8.89, 3.08, 29.8], [-11.87, 1.63, 29.4], [-4.83, 0.9, 29.61], [-8.28, -1.61, 29.48], [-11.09, 4.28, 29.27], [-1.18, -0.87, 28.61], [-2.31, 6.7, 28.69], [-9.29, 0.54, 28.47], [-3.81, -1.64, 28.33], [-2.2, 1.46, 28.39], [-11.82, -0.66, 28.25], [-10.22, 2.71, 27.62], [-9.75, -1.98, 27.41], [-6.63, -0.4, 27.41], [-4.71, 10.06, 27.23], [-12.57, 3.54, 27.3], [-4.17, 0.58, 27.08], [-0.9, 2.18, 26.4], [-11.08, 0.72, 26.35], [-8.03, 2.37, 26.29], [-2.0, -0.31, 26.16], [-7.9, -7.51, 25.99], [-8.74, -0.26, 25.96], [-10.34, -3.41, 25.4], [-3.56, 11.79, 25.32], [-10.66, 3.35, 25.14], [-3.05, 2.27, 25.03], [-4.59, -0.83, 24.99], [-3.53, 9.42, 24.95], [-9.67, 1.21, 24.29], [-5.51, 10.75, 24.02], [-9.55, -8.72, 24.01], [-10.55, -1.3, 23.97], [-7.33, 0.39, 23.97], [-2.64, 0.08, 23.69], [-1.23, 3.32, 23.04], [-8.85, 3.2, 22.99], [-11.9, 1.53, 22.95], [-4.83, 0.96, 22.85], [-8.3, -1.58, 22.67], [-11.22, 4.16, 22.57], [-1.16, -0.79, 22.01], [-2.28, 6.74, 22.03], [-9.27, 0.57, 21.81], [-3.76, -1.65, 21.64], [-2.21, 1.5, 21.58], [-11.74, -0.63, 21.65], [-10.27, 2.7, 20.97], [-9.76, -1.93, 20.65], [-6.64, -0.36, 20.69], [-4.78, 10.03, 20.73], [-12.59, 3.48, 20.52], [-4.19, 0.54, 20.36], [-0.83, 2.26, 19.65], [-11.13, 0.71, 19.72], [-8.01, 2.53, 19.74], [-2.0, -0.32, 19.42], [-7.82, -7.51, 19.18], [-8.69, -0.02, 19.18], [-10.52, -3.38, 18.6], [-3.53, 11.66, 18.44], [-10.59, 3.21, 18.51], [-3.16, 2.25, 18.7], [-4.48, -0.8, 18.24], [-3.79, 9.31, 18.39], [-5.26, 5.97, 31.02], [-9.67, 5.81, 30.61], [-4.93, -4.08, 30.29], [-5.95, 3.58, 30.39], [-2.82, 5.4, 30.71], [-7.31, -5.1, 30.39], [-5.9, -1.47, 29.91], [-4.21, 7.96, 29.8], [-7.18, 6.5, 29.4], [-9.52, -3.97, 29.61], [-3.59, 3.26, 29.48], [-6.4, 9.16, 29.27], [-5.87, -5.74, 28.61], [-7.0, 1.82, 28.69], [-4.6, 5.41, 28.47], [-8.5, -6.51, 28.33], [-6.89, -3.41, 28.39], [-7.13, 4.21, 28.25], [-5.53, 7.58, 27.62], [-5.06, 2.89, 27.41], [-1.94, 4.48, 27.41], [-9.4, 5.19, 27.23], [-7.88, 8.41, 27.3], [-8.86, -4.29, 27.08], [-5.59, -2.69, 26.4], [-6.4, 5.59, 26.35], [-3.34, 7.25, 26.29], [-6.69, -5.18, 26.16], [-3.21, -2.64, 25.99], [-4.06, 4.61, 25.96], [-5.65, 1.46, 25.4], [-8.25, 6.92, 25.32], [-5.97, 8.22, 25.14], [-7.74, -2.6, 25.03], [-9.27, -5.71, 24.99], [-8.22, 4.55, 24.95], [-4.99, 6.08, 24.29], [-10.2, 5.88, 24.02], [-4.86, -3.85, 24.01], [-5.86, 3.58, 23.97], [-2.64, 5.26, 23.97], [-7.33, -4.79, 23.69], [-5.92, -1.55, 23.04], [-4.18, 8.05, 23.0], [-7.22, 6.38, 22.95], [-9.51, -3.91, 22.86], [-3.61, 3.29, 22.66], [-6.53, 9.01, 22.59], [-5.86, -5.68, 22.01], [-6.97, 1.89, 22.0], [-4.58, 5.43, 21.79], [-8.46, -6.5, 21.63], [-6.91, -3.37, 21.61], [-7.03, 4.26, 21.58], [-5.62, 7.53, 20.96], [-5.05, 2.91, 20.62], [-1.96, 4.51, 20.69], [-9.41, 5.18, 20.63], [-7.93, 8.38, 20.55], [-8.92, -4.28, 20.37], [-5.54, -2.59, 19.68], [-6.44, 5.57, 19.58], [-3.32, 7.36, 19.82], [-6.73, -5.13, 19.47], [-3.12, -2.7, 19.15], [-4.0, 4.82, 19.13], [-5.79, 1.38, 18.68], [-8.34, 6.88, 18.51], [-5.96, 8.0, 18.43], [-7.89, -2.55, 18.69], [-9.18, -5.59, 18.27], [-8.38, 4.5, 18.14]], "largest_force_eV_per_A": 0.077}, "run_times": ["structure search with the learned potential PET-MAD and D3 (196 atoms): 551 s on 16 vCPUs (AMD EPYC).", "r²SCAN+rVV10 relaxation of a slab in our DFT code, 7 runs (144 to 196 atoms): 309 to 3,988 s each on 16 vCPUs (Intel Xeon).", "r²SCAN+rVV10 single point of a slab in our DFT code, 3 runs (196 atoms): 633 to 782 s each on 60 vCPUs (AMD EPYC, Intel Xeon).", "r²SCAN+rVV10 relaxation of a slab in our DFT code (52 atoms): 243 s on 16 vCPUs (AMD EPYC).", "r²SCAN+rVV10 single point of a slab in our DFT code (52 atoms): 316 s on 16 vCPUs (AMD EPYC).", "r²SCAN+rVV10 single point of a slab in our DFT code, 3 runs (144 atoms): 380 to 585 s each on 16 vCPUs (Intel Xeon)."]}